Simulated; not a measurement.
{"formula": "RbLa2Br6", "space_group": "C2/m", "property": "a calculation that gave no result", "of": {"calculation": "a fit to the energies of spin orders", "settings": {"transition": "Néel"}}, "method": {"name": "a fit to the energies of spin orders, for the crystal as relaxed in r²SCAN+rVV10", "program": "The DFT code for the ground state"}, "notes": ["The remaining notes are on the crystal's structure and ground state.", "r²SCAN+rVV10 can choose the wrong magnetic order, or give one to a crystal that really has none."], "caution": "The crystal's structure or ground state is in some doubt; see the notes after the results.", "structure": {"cell": {"a": 7.139, "b": 10.198, "c": 8.294, "beta": 100.42}, "sites": [["Rb", "2a", 0, 0, 0], ["La", "4h", 0, 0.2526, 0.5], ["Br", "4i", 0.2276, 0, 0.4009], ["Br", "8j", 0.1905, 0.317, 0.2128]], "relaxed_in": "r²SCAN+rVV10", "starting_structure": "a calculated one from the Alexandria database"}, "ground_state": {"method": "r²SCAN+rVV10", "program": "dft", "energy_above_hull_meV_per_atom": 43, "magnetic_order": "antiferromagnetic"}, "notes_on_the_results": {"notes": ["The calculation in r²SCAN+rVV10 gave no ordering temperature. The couplings were to be fitted to the energies of collinear orders. 15 runs were made, in cells of up to 18 atoms, of which 5 are left out, for moments that changed their sizes or directions. The k-meshes have 32 to 63 points. The order's distortion, which is averaged out of the structure, is left out of these runs too. It lowers the calculated order, so the model can understate that order's stability and its ordering temperature. That leaves too few to fix the couplings, so there are no values. Spins that turn over or change size with their order don't follow a Heisenberg model.", "The remaining notes are on the crystal's structure and ground state.", "In its magnetic order, a distortion strains the crystal by up to 0.3% and shifts atoms by up to 0.03 Å, which is averaged out in the structure that is given.", "In r²SCAN+rVV10, a gap as narrow as this crystal's is often half the real one, or less."]}, "run_times": {"this_calculation": ["r²SCAN+rVV10 single point, 17 runs (18 atoms, spin-polarised): from 6 s (32 k-points) to 27 s (36 k-points) on 16 vCPUs, summing to 4.5 min.", "r²SCAN+rVV10 single point, 3 runs (9 atoms, 63 k-points, spin-polarised): 29 to 85 s each on 4 vCPUs (Intel Xeon), summing to 2.4 min.", "Together these used 82 vCPU-minutes."]}}